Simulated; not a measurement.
{"formula": "NaGeVSe3", "space_group": "P2_1/m", "property": "magnetic ground state among collinear orders", "method": {"name": "r²SCAN+rVV10", "program": "dft", "known_error": "On insulators without a U in our tests, it told rightly whether a magnet has a net moment or is an antiferromagnet in 124 of 135, missed measured ordered moments by 0.4 μB on average, and gave an order to 9 of 22 that really have none. Its competing phases and elements may have used any of our builds. Put on one zero, their energies agreed within 0.13 meV per atom in nine of ten, but about one magnetic run in fifty ended in another state."}, "notes": ["The moments are spins alone, and a site's is that within a sphere whose radius is about 0.4 of its atom's shortest bond.", "A label such as Se1 counts that element's sites, in the structure's order."], "caution": "Some of these results are doubtful; see the notes after them.", "structure": {"cell": {"a": 7.017, "b": 3.779, "c": 10.557, "beta": 102.7}, "sites": [["Na", "2e", 0.0565, 0.25, 0.1814], ["Ge", "2e", 0.3846, 0.25, 0.5578], ["V", "2e", 0.5399, 0.25, 0.1297], ["Se", "2e", 0.2581, 0.25, 0.942], ["Se", "2e", 0.6298, 0.25, 0.7646], ["Se", "2e", 0.7955, 0.25, 0.3592]], "relaxed_in": "r²SCAN+rVV10", "starting_structure": "a calculated one from the Open Quantum Materials Database"}, "values": {"magnetic_order": "ferromagnetic", "kind_of_order_is_decided_in_this_method": false, "net_moment_μB_per_formula_unit": 2.0, "magnetisation_T": 0.17, "site_moments_μB": {"V": 1.87, "Se1": -0.11, "Se2": -0.04, "Se3": -0.05}, "list_of_orders": [{"order": "parallel spins", "energy_meV_per_magnetic_atom": 0}, {"order": "spins opposed in none of the V–V pairs at 3.27 Å, all at 7.02 Å and none at 8.18 Å", "energy_meV_per_magnetic_atom": 0.7}, {"order": "spins opposed in none of the V–V pairs at 3.27 Å, none at 7.02 Å and all at 8.18 Å", "energy_meV_per_magnetic_atom": 3.5}, {"order": "spins opposed in none of the V–V pairs at 3.27 Å, all at 7.02 Å and all at 8.18 Å", "energy_meV_per_magnetic_atom": 5.5}, {"order": "spins opposed in all of the V–V pairs at 3.27 Å, all at 7.02 Å and none at 8.18 Å", "energy_meV_per_magnetic_atom": 187}]}, "ground_state": {"method": "r²SCAN+rVV10", "program": "dft", "energy_above_hull_meV_per_atom": 35}, "notes_on_the_results": {"notes": ["By their coarse meshes of k-points, the list's energies can be several meV off.", "The magnetic order is undecided, since the lowest states are too close to rank with confidence. One of them has opposed spins and no net moment, and the values are for another.", "This is the lowest state found from 12 collinear starts. The list's distances and energies, per V, are from rougher runs with fewer k-points, on the structure relaxed from parallel spins. With the full k-points, and relaxed only where that promised a gain, the best other state lies 0.7 meV per V higher. In the rougher runs, an opposed order at +3.5 meV per V has a gap in r²SCAN+rVV10 that is 0.06 eV wider than parallel spins'. The list leaves out further states, from +70 up. In the list, the state at +187 is a metal.", "Calculated moments can open a gap as narrow as this crystal's in one that is really a metal, as r²SCAN's do in TaSe₂, though a real gap may also be wider."]}}